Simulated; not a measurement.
{"formula": "SrVO3Cl", "space_group": "Pnma", "property": "Bader charges", "method": {"name": "r²SCAN, with Bader's analysis of the density", "program": "our DFT code", "known_error": "In our tests on over 100 crystals, our DFT code's and VASP's mean charges of an element differed by 0.01 e in the median, and by about 0.3 e at most, in perchlorates, where our DFT code's match a calculation with all the electrons."}, "notes": ["Sites are numbered by element in the order of the structure's list, and are given only where an element's atoms differ by 0.05 e or more.", "A Bader charge is not an oxidation state: in a salt it's usually smaller, and in an alloy it also counts how the atoms share the space.", "Our own script averages the atoms' charges, and gives any maximum of the density on a bond between two like atoms of a non-metal or metalloid to those atoms.", "The remaining notes are on the crystal's structure and ground state.", "In our tests on thirteen oxides of pentavalent V, the gap in r²SCAN was from 13% narrower than the measured one to 30% wider, and more often wider."], "structure": {"cell": {"a": 10.11, "b": 5.254, "c": 6.965}, "sites": [["Sr", "4c", 0.1921, 0.25, 0.0967], ["V", "4c", 0.0416, 0.25, 0.5544], ["O", "4c", 0.1409, 0.25, 0.7346], ["O", "8d", 0.0996, 0.5075, 0.4047], ["Cl", "4c", 0.393, 0.25, 0.4321]], "relaxed_in": "r²SCAN", "starting_structure": "a calculated one from the Materials Project"}, "values": {"mean_charges_e": {"Sr": 1.68, "V": 2.28, "O": -1.05, "Cl": -0.79}, "charges_of_unlike_sites_e": {"O1": -0.9, "O2": -1.13}, "mean_basin_volumes_Å3": {"Sr": 17.1, "V": 6.9, "O": 13.9, "Cl": 26.8}}, "ground_state": {"method": "r²SCAN", "program": "our DFT code", "energy_above_hull_meV_per_atom": 0, "magnetic_order": "none"}, "run_times": {"this_property": ["Our DFT code, r²SCAN single point with Bader charges (24 atoms, 108 k-points): 11 s on 16 vCPUs (AMD EPYC)."]}}